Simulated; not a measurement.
{"formula": "KNaMnS3", "space_group": "Cmcm", "property": "band gap", "method": {"name": "HSE06, without phonons or spin–orbit coupling", "program": "dft", "known_error": "In our tests HSE06 and r²SCAN disagreed on which magnets are half-metals, as on Co₂MnSi and Co₂FeSi, and we have no test of one spin's gap against measurement."}, "notes": ["HSE06 exaggerates a metal's splitting of the spins, and can make a half-metal of one that really has no such gap, or no moments.", "The calculation keeps the crystal's symmetry, so it could miss a gap that needs orbitals or charges to order, or atoms to pair.", "The remaining notes are on the crystal's structure and ground state.", "r²SCAN+rVV10 can give a metal moments that are too large, or that the real one lacks, and can choose the wrong order."], "caution": "The crystal's structure or ground state is in some doubt; see the notes after the results.", "values": {"band_gap_eV": 0.0, "gap_of_one_spin_eV": 2.69}, "structure": {"cell": {"a": 6.94, "b": 12.939, "c": 6.449}, "sites": [["K", "4c", 0, 0.2343, 0.25], ["Na", "4c", 0, 0.5825, 0.25], ["Mn", "4c", 0, 0.9537, 0.25], ["S", "4c", 0, 0.7848, 0.25], ["S", "8e", 0.2196, 0, 0]], "relaxed_in": "r²SCAN+rVV10", "starting_structure": "a calculated one from the Alexandria database"}, "ground_state": {"method": "r²SCAN+rVV10", "program": "dft", "energy_above_hull_meV_per_atom": 112, "band_gap_eV": 0.0, "magnetic_order": "ferromagnetic", "kind_of_order_is_decided_in_this_method": false}, "notes_on_the_results": {"notes": ["The bands touch, cross or nearly do, so any gap is under 0.05 eV.", "The band edges aren't followed once the gap has closed, so how far the bands overlap or have crossed is unknown.", "It is a half-metal in HSE06: the minority spin has a gap of 2.69 eV, with the Fermi level about 0.6 eV above the gap's lower edge.", "In r²SCAN+rVV10 it is a half-metal too.", "The remaining notes are on the crystal's structure and ground state.", "The magnetic order is undecided, since the lowest states are too close to rank with confidence.", "The gap depends on the order: in r²SCAN+rVV10 and on the same k-points, another state, with opposed spins and no net moment, has a gap of 0.24 eV.", "The ground state's bands, in r²SCAN+rVV10, touch or overlap only slightly, and that functional can close a real gap."]}, "run_times": {"this_property": ["HSE06 single point with band energies, 5 runs (12 atoms, 75 k-points, spin-polarised): from 31 s (bands at 11 k-points) to 3.3 min (bands at 21 k-points) on 16 vCPUs, summing to 9.4 min.", "HSE06 single point with band energies (12 atoms, 75 k-points, bands at 11 k-points, spin-polarised): 24 s on 32 vCPUs (AMD EPYC).", "PBEsol+U single point, 2 runs (12 atoms, 3×3×3 k-mesh, spin-polarised): 4 s each on 4 vCPUs (AMD EPYC).", "PBEsol+U search for the lowest filling of the orbitals (12 atoms, 3×3×3 k-mesh, spin-polarised, light settings): 3 s on 4 vCPUs (AMD EPYC).", "Together these used 2.7 vCPU-hours."]}}